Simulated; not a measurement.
{"material": "IrO2", "structure_type": "space group P4_2/mnm", "space_group": "P4_2/mnm (136)", "method": "Plane-wave PAW DFT, on a perfect, fully ordered crystal. r²SCAN, PBEsol and RPBE each relaxed it at 0 K within its space group, and searched its primitive cell for a lower electronic or magnetic state. Each keeps its own lattice. The main method is r²SCAN, whose lattice and moments any further method takes, with no such search. Spin–orbit coupling is left out unless it's named. Each film or square line is a flawless single crystal at 295 K, with the bulk's bands, and with walls that are assumed to scatter every electron diffusely. Grain boundaries, liners, surface states and confinement are left out, so the narrowest widths only show that model's limit. It's solved in the relaxation-time approximation, in which each state takes the transport time of the nearest patch of the Fermi surface in the bulk's full Boltzmann solution for scattering by phonons. A mean is over 192 evenly spread orientations, as for long grains in series.", "lab_check": "This model passed its lab check on elemental metals' films. With diffuse faces the main method differed from 16 measured rises in resistivity of thin single-crystal films, of 6 elemental metals and nearly all from one laboratory, by 39% on average (12 too low), where our limit for passing is 50%, and gave about half of the one magnet's. It differed from 12 less certain values by a factor of 1.5 on average. An earlier study of this model missed a stricter limit on more films. Lines are unchecked. No compound has a firm check.", "conventional_cell_by_method": {"r²SCAN": {"a_A": 4.4879, "c_A": 3.1614}, "PBEsol": {"a_A": 4.4723, "c_A": 3.1538}, "RPBE": {"a_A": 4.5673, "c_A": 3.1925}}, "primitive_cell_in_r²SCAN": {"vectors_A": [[4.4879, 0.0, 0.0], [0.0, 4.4879, 0.0], [0.0, 0.0, 3.1614]], "fractional_sites": [["Ir", 0.0, 0.0, 0.0], ["Ir", 0.5, 0.5, 0.5], ["O", 0.3086, 0.3086, 0.0], ["O", 0.6914, 0.6914, 0.0], ["O", 0.1914, 0.8086, 0.5], ["O", 0.8086, 0.1914, 0.5]]}, "largest_difference_from_a_fuller_solution_on_the_Cartesian_axes_at_5_to_20_nm_percent": {"r²SCAN": 2.0, "PBEsol": 1.9, "RPBE": 2.3, "r²SCAN with spin–orbit coupling": 1.3}, "widths_nm": [2, 3, 4, 5, 7, 10, 15, 20, 30, 50], "mean_resistivity_uohm_cm": {"r²SCAN": {"bulk": 8.87, "film": [34.5, 27.0, 22.9, 20.4, 17.3, 14.9, 12.9, 11.9, 10.8, 9.99], "line": [68.4, 49.0, 39.1, 33.2, 26.3, 21.0, 16.9, 14.8, 12.7, 11.1]}, "PBEsol": {"bulk": 8.21, "film": [33.2, 25.9, 21.9, 19.5, 16.5, 14.1, 12.2, 11.2, 10.1, 9.31], "line": [66.7, 47.6, 37.9, 32.1, 25.3, 20.2, 16.1, 14.0, 12.0, 10.4]}, "RPBE": {"bulk": 10.1, "film": [36.8, 28.9, 24.7, 22.0, 18.8, 16.3, 14.2, 13.1, 12.1, 11.2], "line": [71.5, 51.4, 41.3, 35.1, 28.0, 22.5, 18.3, 16.1, 14.0, 12.3]}, "r²SCAN with spin–orbit coupling": {"bulk": 13.7, "film": [45.7, 36.2, 31.1, 27.9, 24.0, 21.0, 18.5, 17.2, 16.0, 15.0], "line": [86.2, 62.5, 50.4, 43.1, 34.7, 28.3, 23.2, 20.7, 18.2, 16.3]}}, "least_and_most_of_the_orientations_tried_in_r²SCAN_uohm_cm": {"film": {"5 nm": [13.3, 30.9], "10 nm": [10.6, 21.8], "20 nm": [8.87, 16.9]}, "line": {"5 nm": [23.1, 48.3], "10 nm": [15.0, 30.0], "20 nm": [10.9, 20.9]}}, "by_top_face_in_r²SCAN_uohm_cm": {"(001), with the current along [100]": {"film": {"5 nm": 14.4, "10 nm": 10.8, "20 nm": 8.87}, "line": {"5 nm": 25.9, "10 nm": 16.8, "20 nm": 11.9}}, "(001), with the current at right angles to [100]": {"film": {"5 nm": 14.4, "10 nm": 10.8, "20 nm": 8.87}, "line": {"5 nm": 25.9, "10 nm": 16.8, "20 nm": 11.9}}, "(100), with the current along [001]": {"film": {"5 nm": 30.9, "10 nm": 21.8, "20 nm": 16.9}, "line": {"5 nm": 48.3, "10 nm": 30.0, "20 nm": 20.9}}, "(100), with the current at right angles to [001]": {"film": {"5 nm": 18.5, "10 nm": 13.3, "20 nm": 10.3}, "line": {"5 nm": 25.9, "10 nm": 16.8, "20 nm": 11.9}}, "(110), with the current along [001]": {"film": {"5 nm": 26.1, "10 nm": 19.8, "20 nm": 16.2}, "line": {"5 nm": 47.9, "10 nm": 29.7, "20 nm": 20.6}}, "(110), with the current at right angles to [001]": {"film": {"5 nm": 13.3, "10 nm": 10.6, "20 nm": 8.94}, "line": {"5 nm": 23.1, "10 nm": 15.0, "20 nm": 10.9}}, "(101), with the current along [010]": {"film": {"5 nm": 15.4, "10 nm": 11.5, "20 nm": 9.34}, "line": {"5 nm": 25.8, "10 nm": 16.7, "20 nm": 11.9}}, "(101), with the current at right angles to [010]": {"film": {"5 nm": 19.8, "10 nm": 14.6, "20 nm": 11.7}, "line": {"5 nm": 36.6, "10 nm": 22.5, "20 nm": 15.4}}, "(111), with the current along [10-1]": {"film": {"5 nm": 21.1, "10 nm": 15.2, "20 nm": 12.0}, "line": {"5 nm": 36.6, "10 nm": 22.6, "20 nm": 15.5}}, "(111), with the current at right angles to [10-1]": {"film": {"5 nm": 18.4, "10 nm": 13.4, "20 nm": 10.6}, "line": {"5 nm": 31.4, "10 nm": 19.6, "20 nm": 13.6}}}, "mean_resistivity_of_a_10_nm_line": {"range_across_methods_as_percent_of_their_mean": 35.0, "over_copper's_in_the_same_functional": {"r²SCAN": 2.59, "PBEsol": 2.51, "RPBE": 2.6, "r²SCAN with spin–orbit coupling": 3.48}}, "mean_resistivity_of_a_5_nm_line": {"range_across_methods_as_percent_of_their_mean": 31.0, "over_copper's_in_the_same_functional": {"r²SCAN": 2.28, "PBEsol": 2.24, "RPBE": 2.27, "r²SCAN with spin–orbit coupling": 2.97}}, "run_times": ["r²SCAN relaxation of the crystal, with a search for lower electronic states, in the DFT code (6 atoms): 54 s on 32 vCPUs (AMD EPYC).", "PBEsol relaxation of the crystal, with a search for lower electronic states, in the DFT code (6 atoms): 46 s on 32 vCPUs (Intel Xeon).", "RPBE relaxation of the crystal, with a search for lower electronic states, in the DFT code (6 atoms): 52 s on 32 vCPUs (AMD EPYC 9755).", "r²SCAN phonons and phonon-limited resistivity, in the DFT code (6 atoms): 55 s on one H100.", "PBEsol phonons and phonon-limited resistivity, in the DFT code (6 atoms): 405 s on 32 vCPUs (Intel Xeon).", "RPBE phonons and phonon-limited resistivity, in the DFT code (6 atoms): 325 s on 32 vCPUs (AMD EPYC).", "r²SCAN with spin–orbit coupling phonons and phonon-limited resistivity, in the DFT code (6 atoms): 2,859 s on 32 vCPUs (Intel Xeon)."]}